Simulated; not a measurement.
{"formula": "ThS2", "space_group": "Pnma", "property": "relaxed structure and ground state", "method": {"name": "HSEsol", "program": "dft", "in_general": "The crystal is relaxed with density functional theory in a plane-wave PAW code, using HSEsol, a hybrid of PBEsol with a quarter of exact exchange at short range, with spin. DFT starts from a learned potential's guess (PET-MAD or PET-OMat) where that lies near the starting structure, and from the starting structure too where the guess goes far. A few collinear magnetic orders are tried wherever a moment survives, and the relaxation keeps the starting symmetry unless such an order lowers it. All this is at 0 K, for perfectly ordered crystals, without zero-point energy, spin–orbit coupling, a Hubbard U or long-range dispersion forces. Here r²SCAN relaxes each crystal first and searches its magnetic orders. HSEsol then relaxes it again on a coarser k-mesh, and its energy is corrected to the usual mesh by the change that r²SCAN shows between the two. In HSE06, where we tested it, that leaves an error of about 2 meV per atom in an insulator, and up to 20 in a metal. Where both functionals give a crystal no moments and a gap of over 0.15 eV, and r²SCAN shows that the coarser mesh displaces its structure, that is corrected in the same way.", "caveats": ["HSEsol keeps HSE06's screening length, which HSE06's authors chose partly by its agreement with 13 solids' measured band gaps, and this crystal may have been among them."]}, "notes": ["Thorium has no stable isotope, so this crystal is radioactive."], "values": {"volume_Å3_per_atom": 21.77, "density_g_per_cm3": 7.53, "formation_energy_eV_per_atom": -2.276, "band_gap_eV": 1.54, "least_direct_gap_eV": 1.54, "magnetic_order": "none"}, "structure": {"cell": {"a": 7.207, "b": 4.24, "c": 8.548}, "sites": [["Th", "4c", 0.2484, 0.25, 0.1198], ["S", "4c", 0.3603, 0.25, 0.4306], ["S", "4c", 0.4702, 0.25, 0.834]], "relaxed_in": "HSEsol", "starting_structure": "a measured one from the Crystallography Open Database", "before_relaxation": {"space_group": "Pnma", "cell": {"a": 7.267, "b": 4.273, "c": 8.615}, "sites": [["Th", "4c", 0.2474, 0.25, 0.1198], ["S", "4c", 0.3597, 0.25, 0.4302], ["S", "4c", 0.4703, 0.25, 0.8338]]}}, "measured": ["Measured at an unlisted temperature: a = 7.267 Å, b = 4.273 Å and c = 8.615 Å (Zeitschrift für Naturforschung A 39, 778, 1984; COD 7222862). The relaxed volume is 2.4% smaller. In the measured cell, the relaxed fractional coordinates put every atom within 0.01 Å of its measured place."], "notes_on_the_results": {"notes": ["Relaxed ThS₂: space group Pnma, 12 atoms in the primitive cell, 21.77 Å³ per atom, 7.53 g/cm³", "Neighbours: Th has 9 S at 2.78 to 3.21 Å. S1 has 4 Th (3 at 2.78 and 1 at 2.83 Å). S2 has 5 Th (1 at 2.92, 2 at 2.96 and 2 at 3.21 Å).", "Formation energy: −2.276 eV per atom, from fcc Th (space group Fm-3m) and orthorhombic S₈ (space group Fddd).", "Magnetism: no moments.", "r²SCAN had relaxed the crystal to 22.63 Å³ per atom.", "Band gap (HSEsol): 1.54 eV, direct, at Γ. On this structure r²SCAN's gap is 1.23 eV, and direct."]}, "run_times": {"this_calculation": ["r²SCAN single point, 4 runs (12 atoms): from 6 s (45 k-points) to 14 s (32 k-points, spin-polarised) on 4 vCPUs (AMD EPYC), summing to 45 s.", "r²SCAN relaxation (12 atoms, 32 k-points, 5 steps): 11 s on 4 vCPUs (AMD EPYC).", "HSEsol relaxation (12 atoms, 45 k-points, 6 steps): 3.4 min on 16 vCPUs (AMD EPYC).", "r²SCAN single point with band energies, 2 runs (12 atoms, 32 k-points): 7 s (bands at 14 k-points) and 14 s (bands at 69 k-points) on 4 vCPUs (AMD EPYC).", "HSEsol single point with band energies (12 atoms, 72 k-points, bands at 1 k-point): 93 s on 16 vCPUs (AMD EPYC).", "Together these used 85 vCPU-minutes."]}}